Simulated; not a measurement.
{"kind": "the pinning of a ferroelectric domain wall by a point defect", "material": "Hf₀.₅Zr₀.₅O₂ (ordered, in planes that alternate along c)", "phase": "the polar orthorhombic phase (Pca2₁), with its long axis a, its polar and spacer layers of oxygen stacked along b, and its polar axis c. Its non-polar parent is taken as the cubic fluorite", "condition": "on its own relaxed lattice", "wall": "180° wall on (110), with the tetragonal pattern reversed and the polar layers in register", "domains": "B is A under the operation (a,b,−c) about a cation's site of the cubic fluorite. The tetragonal pattern is the oxygen columns' alternating shift along a.", "route": "As the wall moves, the threefold oxygens pass through the cations' plane, into the next tetrahedron along c.", "defect": "Y in place of Hf, with a charge of −1", "site": "at (0, 0, 0) of the non-polar parent's cell", "method": "Plane-wave PAW DFT at 0 K, with no applied field and no zero-point energy, in our DFT code, whose builds are named with the runs below. The main method is r²SCAN+rVV10, on whose forces the structures were relaxed. The periodic cell has 216 sites and two walls, and is 33 Å long. Its vectors are held at the clean cell's, midway through a step. The defect repeats every 8.9 Å along the wall, one to 74 Å², and every energy is for that area. A uniform background balances its charge, with no correction. Its images make a charged sheet, whose field can attract a wall that is more polarisable than a domain. One wall was put at 4 places, 3.6 Å apart. At each, the defect began on its own site, wherever the switching had carried that, and its diffusion wasn't searched. Deep in a domain the defect lies 10.0 Å or more from either wall. Each time DFT relaxed it, the learned potential PET-MAD then relaxed 11 shaken copies, and DFT tried the lowest other forms that it found, and those from the wall's other places, if any. PET-MAD also relaxed up to 10 starts each time with one nearby oxygen moved by about 1 Å. DFT tried up to three low forms from those, and any like forms from the other places, short of a hop, which lowered 1 of the 6 structures, by up to 0.07 eV. A wall's stated distance leaves out any slide or lean of under a fifth of a step. At its lowest place, the host's moves and any empty site count from a clean cell whose wall lies only about there, which can shift them by 0.1 Å or more. A climbing elastic band joins each place to the next. It began on the clean wall's path, and on another too where PET-MAD found a lower one from other orders of the moving rows. The values in r²SCAN, PBEsol, LDA and HSE06 are single points on the main method's structures, stretched to each one's own lattice, which tend to agree better than separate relaxations would. Our DFT code's energies are on a shifted 2×2×1 k-mesh, at a cutoff of 540 eV (510 in HSE06). Its search for lower electronic states was on for each of those points, which were closed shells, without spin.", "numerical_checks": "For 55 cases in AlN, GaN and ZnO, a cell of 1.5 or 2 times the area, with longer columns, changed 54 bindings by 0.012 eV on average (7% of their mean size, and 0.15 eV at most, though some under 0.04 eV rose by half or more), and one by 0.22 eV, or 46% (GaN's N vacancy with a charge of +3, which took another form in the wider cell). But the barrier through the defect, less the clean wall's, fell in 46 of the 47 that have one, on average by about 100% of its mean size, and in nine enough to change its sign. For three defects in PbTiO₃, at 2.25 times the area, those two changes were 27% and 87%. For six at HfO₂'s Pbca wall, at twice the area, they were 7% and 104%, and for a charged vacancy the second changed sign. At another of HfO₂'s (010) walls three bindings fell by 8 to 38%, most for a charged vacancy that had held the wall partway through a step. So barriers, and such bindings, hold only for the cell that is named. Other walls of fluorites, and the niobates, hadn't been compared so. In 16 cases VASP's bindings on the same structures differed by 4% on average. Three times as many shaken copies changed none of 15 defects in AlN, HfO₂ and PbTiO₃ by over 1 meV, but shakes can miss a lower form altogether. Only fluorites can have had such starts, and the method says if they did. ", "series": ["The 180° wall on (110), with the tetragonal pattern reversed and the polar layers in register, moving so that the threefold oxygens pass through the cations' plane, into the next tetrahedron along c, in Hf₀.₅Zr₀.₅O₂ (ordered, in planes that alternate along c), on its own relaxed lattice, with a defect at (0, 0, 0) of the non-polar parent's cell, in a supercell of 216 sites, changing the defect", "The 180° wall on (110), with the tetragonal pattern reversed and the polar layers in register, moving so that the threefold oxygens pass through the cations' plane, into the next tetrahedron along c, with Y in place of a cation, with a charge of −1, at (0, 0, 0) of the non-polar parent's cell, in a supercell of 216 sites, changing the crystal"], "lab_check": "No measured wall energy, barrier or binding energy was found for HfO₂ or ZrO₂, so these values are unchecked. Of the first twelve 180° walls calculated in Hf₀.₅Zr₀.₅O₂, the main method's lowest is the one that is locally Pbca, which is the one that has been imaged (PMC8814215). That is a weak test, since earlier calculations agree. A preprint's line scans find more La at two of HfO₂'s walls than in the domains (arXiv:2603.15041), and our mark, set beforehand, was that La paired with a vacancy binds by over 0.05 eV at more than half of the walls. It does so at four of the six that were calculated, one of them by only 0.07 eV, and the other two give no binding, since the vacancy hops. That too is weak, as it tests only a sign, and our rule for telling a hop was settled after those runs.", "doubts": ["Some of these results are doubtful; see the notes after them."], "frame": "The wall lies in the xy plane, with the domain A above it and B below, and a step moves it upwards, so that B grows. From the non-polar parent, A's cations are shifted against its anions towards +x, and B's towards −x, and at a 90° wall both towards +z as well. A row is a line of atoms along x.", "meanings": "The binding energy is how far the lowest of the wall's places lies below the defect deep in the domain that it prefers. It's about zero or negative for a defect that repels the wall. The highest climb is the largest rise from any place to a later one as the wall passes, where steps beyond those calculated are taken to have the clean barrier.", "binding_energy_eV": {"r²SCAN+rVV10": 0.044, "r²SCAN": 0.044, "PBEsol": 0.039, "LDA": 0.039, "HSE06": 0.043}, "energy_deep_in_B_less_that_deep_in_A_eV": {"r²SCAN+rVV10": -0.001, "r²SCAN": -0.001, "PBEsol": -0.001, "LDA": -0.001, "HSE06": -0.001}, "clean_wall's_barrier_eV": {"r²SCAN+rVV10": 0.245, "r²SCAN": 0.262, "PBEsol": 0.256, "LDA": 0.257, "HSE06": 0.283}, "highest_climb_to_pass_the_defect_upwards_and_downwards_eV": {"r²SCAN+rVV10": [0.346, 0.303], "r²SCAN": [0.38, 0.337], "PBEsol": [0.353, 0.314], "LDA": [0.338, 0.299], "HSE06": [0.408, 0.365]}, "agreement": "The methods agree on the sign of the defect's binding energy to the wall, and span 11% of the largest value. The methods agree on the sign of the highest climb to pass the defect, in the harder direction, less the clean wall's barrier, and span 35% of the largest value.", "as_the_wall_passes": {"states": ["defect deep in A", "wall 6.4 Å below the defect", "top of band 1", "wall 2.8 Å below the defect", "top of band 2", "wall 0.2 Å below the defect", "top of band 3", "wall 4.5 Å above the defect", "defect deep in B"], "energies_eV": {"r²SCAN+rVV10": [0.0, -0.044, 0.254, 0.084, 0.274, 0.084, 0.302, 0.02, -0.001], "r²SCAN": [0.0, -0.045, 0.277, 0.093, 0.313, 0.111, 0.336, 0.015, -0.001], "PBEsol": [0.0, -0.04, 0.267, 0.084, 0.284, 0.105, 0.313, 0.019, -0.001], "LDA": [0.0, -0.04, 0.264, 0.081, 0.262, 0.082, 0.298, 0.024, -0.001], "HSE06": [0.0, -0.045, 0.303, 0.099, 0.341, 0.131, 0.363, 0.008, -0.001]}}, "in_r²SCAN+rVV10": {"clean_wall_energy_mJ_per_m2": 163, "single_domain": {"lattice_Å": {"a": 5.251, "b": 5.039, "c": 5.063}, "change_of_polarisation_as_the_wall_passes_by_Berry_phases_µC_per_cm2": 134.4}, "deep_in_A": {"Y in place of Hf": {"distances_to_the_nearest_counter_ions_Å": [2.16, 2.21, 2.25, 2.28, 2.3, 2.33, 2.33, 3.23], "Bader_charge": 2.24}, "furthest_move_of_a_host_atom": "O, by 0.16 Å"}, "deep_in_B": {"Y in place of Hf": {"distances_to_the_nearest_counter_ions_Å": [2.16, 2.21, 2.25, 2.28, 2.29, 2.33, 2.33, 3.23], "Bader_charge": 2.24}, "furthest_move_of_a_host_atom": "O, by 0.16 Å"}, "at_the_lowest_of_the_wall's_places": {"Y in place of Hf": {"distances_to_the_nearest_counter_ions_Å": [2.17, 2.22, 2.24, 2.29, 2.3, 2.32, 2.33, 3.28], "Bader_charge": 2.24}, "furthest_move_of_a_host_atom": "O, by 0.16 Å"}}, "from_the_last_filled_level_to_the_first_empty_one_on_the_k-mesh_deep_in_A_deep_in_B_and_at_the_lowest_place_eV": {"about": "The charged sheet bends the bands across this cell, which can narrow these by 1 eV or more, and in a squat cell its images can widen them. So they're neither the crystal's gap nor a lone defect's level.", "r²SCAN+rVV10": [4.34, 4.35, 4.36], "HSE06": [5.43, 5.44, 5.45], "with_the_walls_and_no_defect": {"r²SCAN+rVV10": 4.6, "HSE06": 5.71}}, "structure_in_r²SCAN+rVV10": {"about": "The atoms within 3.9 Å of the defect at the lowest of the wall's places, in Å from it.", "atoms": ["Y 0.000 0.000 0.000", "O 0.745 0.625 -1.943", "O -1.315 -1.767 -0.237", "O 0.749 2.038 0.556", "O -1.995 1.071 -0.315", "O 1.300 -0.186 1.884", "O 1.299 -1.892 -0.333", "O -1.303 -0.061 1.935", "O -1.833 -0.345 -2.697", "O 3.212 1.023 -0.334", "Zr 2.528 1.653 1.627", "Zr -2.543 1.661 1.623", "Zr 2.534 -1.854 1.495", "Zr -2.530 -1.856 1.503", "Hf -0.013 -3.520 -0.078", "Hf 0.008 0.283 3.532", "O 0.683 -2.938 1.863", "O 0.637 -1.840 -3.081", "Zr -2.534 1.634 -2.151", "Zr 2.546 1.629 -2.157", "Hf 0.033 0.011 -3.739", "Hf 0.009 3.780 -0.076", "Zr -2.531 -2.138 -2.001", "Zr 2.530 -2.138 -2.008"]}, "notes_on_the_results": {"doubts": ["The clean barrier in this cell is 20% above that of the same wall in its narrowest cell, for equal areas."]}, "run_times": ["r²SCAN+rVV10 relaxation of the unit cell in our DFT code, with starts or steps proposed by the learned potential PET-MAD, and its Berry phases (12 atoms): 55 s on 8 vCPUs (AMD EPYC).", "r²SCAN+rVV10 relaxations and elastic bands of a clean wall in our DFT code, with starts or steps proposed by the learned potential PET-MAD and a rough term for long-range fields (108 atoms): 1,569 s on 16 vCPUs (AMD EPYC).", "r²SCAN+rVV10 single points in our DFT code, with a search for lower electronic states, 3 runs (108 to 216 atoms): 423 to 2,479 s each on 16 vCPUs (AMD EPYC, Intel Xeon).", "r²SCAN+rVV10 relaxations and elastic bands of the clean wall in the defect's cell, in our DFT code, with starts or steps proposed by the learned potential PET-MAD (216 atoms): 3,221 s on 32 vCPUs (AMD EPYC).", "r²SCAN+rVV10 relaxations of the defect with the wall at one place, in our DFT code, with starts or steps proposed by the learned potential PET-MAD, 6 runs (216 atoms): 214 to 572 s each on 16 vCPUs (AMD EPYC, Intel Xeon).", "r²SCAN+rVV10 relaxations in our DFT code, where the defect's forms at the wall's places differed, from each other's, 2 runs (216 atoms): 10 to 2,112 s each on 16 vCPUs (AMD EPYC, Intel Xeon).", "a search by the learned potential PET-MAD for forms of the defect with one anion moved far, and r²SCAN+rVV10 relaxations in our DFT code of any low ones, 6 runs (216 atoms): 85 to 328 s each on 16 vCPUs (AMD EPYC, Intel Xeon).", "r²SCAN+rVV10 elastic bands of one step of the wall, in our DFT code, with starts or steps proposed by the learned potential PET-MAD, 3 runs (216 atoms): 1,440 to 5,815 s each on 16 vCPUs (AMD EPYC, Intel Xeon).", "r²SCAN relaxation of the unit cell in our DFT code, with starts or steps proposed by the learned potential PET-MAD, and its Berry phases (12 atoms): 61 s on 8 vCPUs (AMD EPYC).", "r²SCAN single points in our DFT code, with a search for lower electronic states, 2 runs (216 atoms): 948 to 3,386 s each on 16 vCPUs (AMD EPYC, Intel Xeon).", "PBEsol relaxation of the unit cell in our DFT code, with starts or steps proposed by the learned potential PET-MAD, and its Berry phases (12 atoms): 62 s on 8 vCPUs (AMD EPYC).", "PBEsol single points in our DFT code, with a search for lower electronic states, 2 runs (216 atoms): 567 to 627 s each on 16 vCPUs (AMD EPYC).", "LDA relaxation of the unit cell in our DFT code, with starts or steps proposed by the learned potential PET-MAD, and its Berry phases (12 atoms): 55 s on 8 vCPUs (AMD EPYC).", "LDA single points in our DFT code, with a search for lower electronic states, 2 runs (216 atoms): 319 to 438 s each on 16 vCPUs (AMD EPYC, Intel Xeon).", "HSE06 relaxation of the unit cell in our DFT code, with starts or steps proposed by the learned potential PET-MAD (12 atoms): 60 s on 8 vCPUs (AMD EPYC).", "HSE06 single points in our DFT code, with a search for lower electronic states (216 atoms): 140 s on one H100.", "HSE06 single points in our DFT code, with a search for lower electronic states (216 atoms): 13,831 s on 32 vCPUs (AMD EPYC 9755)."]}